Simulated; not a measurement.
{"formula": "FeWO4", "space_group": "P2/c", "property": "the gap and the moments in a hybrid functional", "method": {"name": "a repeat of a hybrid functional, starting from the crystal as relaxed in r²SCAN+U (U = 2.5 eV on Fe and 3 eV on W)", "program": "Our DFT code for the ground state", "settings": {"hybrid": "HSE06"}, "the_first_calculation_was_run_in": "HSE06", "as_run": ["HSE06 couldn't be repeated in VASP. VASP can't start from the orbitals that this state needs."], "the_first_calculation_in_general": "Bands and any moments are made self-consistent in the hybrid from the ground state's magnetic order, with atoms held and without spin–orbit coupling. The less a crystal screens, the more exact exchange it needs. In our tests against 125 nonmagnetic solids' measured gaps, HSE06 was mostly nearer where PBE0 gave under 5 eV, which averaged 0.5 too wide. PBE0 was nearer above. Beyond 6.5 eV both fell short. Our DFT code gives the levels and the moments, and our own scripts find the band edges among them."}, "structure": {"cell": {"a": 4.763, "b": 5.686, "c": 4.995, "beta": 90.16}, "sites": [["Fe", "2e", 0, 0.1719, 0.25], ["W", "2f", 0.5, 0.68, 0.25], ["O", "4g", 0.2456, 0.1247, 0.6069], ["O", "4g", 0.2888, 0.3911, 0.0652]], "relaxed_in": "r²SCAN+U (U = 2.5 eV on Fe and 3 eV on W)", "starting_structure": "a measured one from the Crystallography Open Database"}, "values": {}, "notes_on_the_results": {"notes": ["HSE06 couldn't be repeated in VASP. VASP can't start from the orbitals that this state needs."]}}